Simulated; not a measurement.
{"formula": "BN", "space_group": "R3m", "property": "band gap under pressure", "method": {"name": "r²SCAN+rVV10, from cells of slightly less and more volume with the shape and atoms relaxed, at 0 K", "program": "dft", "known_error": "In our tests of r²SCAN on nine mostly stiff crystals without moments, the gap's dE/d ln V was on average 1.0 eV from the measured one and its dE/dP 7 meV per GPa, though a soft crystal's error per GPa can be many times that."}, "notes": ["Its molecules, chains or layers are only weakly bound to one another, so the modulus, and any slope per GPa, is rough.", "The remaining notes are on the crystal's structure and ground state.", "The gap in r²SCAN+rVV10 is typically 20 to 30% too narrow, by our tests."], "caution": "Some of these results are doubtful; see the notes after them.", "values": {"gap_slope_with_pressure_meV_per_GPa": -66.2, "gap_slope_with_log_volume_eV": 2.36, "least_direct_gap_slope_with_log_volume_eV": -0.4, "hydrostatic_bulk_modulus_GPa": 35.6}, "measured": ["Measured: bulk modulus 33.4 GPa (rhombohedral, energy-dispersive XRD).", "Measured on BN (P63/mmc): pressure slope of the gap -36 meV/GPa (for the indirect gap, from the optical absorption edge)."], "structure": {"cell": {"a": 2.5, "c": 9.759}, "sites": [["B", "3a", 0, 0, 0], ["N", "3a", 0, 0, 0.333]], "relaxed_in": "r²SCAN+rVV10", "starting_structure": "a calculated one from the Materials Project"}, "ground_state": {"method": "r²SCAN+rVV10", "program": "dft", "energy_above_hull_meV_per_atom": 0, "band_gap_eV": 4.61, "magnetic_order": "none"}, "notes_on_the_results": {"notes": ["With 2% less and more volume (steps of 0.02 in ln V), and the shape and atoms relaxed, the pressure changes by +0.79 and −0.64 GPa, which is a bulk modulus of 35.6 GPa. Each 1% of volume changes a by 0.03% and c by 0.94%.", "The r²SCAN+rVV10 gap changes by −47 meV when squeezed and by +47 meV when stretched, so dE/d ln V is 2.36 eV and dE/dP is −66.2 meV per GPa.", "The least direct gap changes by +9 meV when squeezed and by −7 meV when stretched, so its dE/d ln V is −0.40 eV and its dE/dP is 11.1 meV per GPa.", "A slope of under 1 eV in the volume is within the method's error, so even its sign is unsure."]}, "run_times": {"this_property": ["r²SCAN+rVV10 relaxation in a fixed cell, 5 runs (2 atoms, 2,560 k-points): from 7 s (1 step) to 9 s (3 steps) on 4 vCPUs, summing to 37 s.", "r²SCAN+rVV10 single point with band energies, 3 runs (2 atoms, 675 k-points, bands at 154 k-points): 4 to 5 s each on 4 vCPUs, summing to 14 s.", "Together these used 3.4 vCPU-minutes."]}}